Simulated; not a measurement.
{"material": "amorphous SiO₂/largely crystalline HfO₂ with an oxide layer of 50% Dy and 50% Ra", "family": "dipole layers between amorphous silica and largely crystalline hafnia", "design": {"dopant": "Dy", "codopant": "Ra", "share": 50}, "added_cations_1e14_per_cm2": {"Dy": 3.63, "Ra": 3.63}, "method": "Learned potentials made this structure. NEP89 quenched the two films, and PET-MAD relaxed them, and then, with every mass set to 25 u, melted the middle of the stack at 5000 K, held it at 3200 K for 4.5 ps, cooled it to 1400 K in 9 ps and then to 100 K, and relaxed it. r²SCAN in our DFT code at 500 eV (PAW, Γ point, dipole correction) then relaxed it for up to 12 steps, towards 0.12 eV/Å. Atoms tagged 0 stayed where the potentials put them, and those tagged 2 moved as one body. The undoped stacks' and crystalline oxides' values were calculated beforehand in our DFT code, with the same PAW files. A threshold shift is the vacuum step of a blank, which is the same stack with a layer of HfO₂, less this stack's. The learned potential is poor for open 4f shells, so it melted Y in place of Dy, and only the DFT relaxation tells the two apart. There Dy is trivalent, with its 4f electrons held in the core, so their levels are left out of the gap.", "check_against_measurements": "This method missed its check: for six elements, differences between mean shifts were 0.32 V off, where 0.25 was allowed and predicting no change gives 0.44. That supports a large change's direction, and not its size. The other quantities are unchecked. Measured with Dy alone, in other stacks: about −0.25 V from a 1 nm cap, of which an unknown share reached the interface (Van Elshocht et al., Journal of Vacuum Science and Technology B 27, 209, 2009). No measured shift was compared for Ra.", "limits": "There is no silicon channel, gate metal or fixed charge, and the layer was put at the interface by hand. The potentials have no explicit long-range electrostatics. PET-MAD's energies favour large dipoles more than r²SCAN's do, so it probably exaggerates differences between layers. The slab's free faces can set its gap. The melt's height is fixed by an assumed volume for each oxide, which the added thickness mostly repeats.", "note": "This is one small glass. Its step scatters from glass to glass by 0.6 to 1.2 V, depending on the layer, so only the mean of many is a prediction. A state's shares are as our DFT code divides it among the atoms, and another division would give other shares.", "caution": "Some of these results are doubtful; see the notes after them.", "zero_of_the_shifts": "The blank only adds HfO₂ to HfO₂, which should shift nothing, yet its vacuum step lies 0.26 ± 0.05 V from that of the stack with no layer, for an unknown cause. So the zero of these shifts is unsure by about that much, and those from the blank were mostly more negative than the measured ones.", "threshold_shift_of_all_cells_V": {"mean": -0.805, "standard_error": 0.084, "cells": 126, "mean_from_the_stack_with_no_layer": -0.534}, "r2SCAN": {"vacuum_step_hafnia_less_silica_eV": 0.734, "slab_gap_eV": 3.189, "highest_filled_state_shares": {"O": 0.96, "Si": 0.0, "Hf": 0.04, "Dy": 0.0, "Ra": 0.0}, "lowest_empty_state_shares": {"O": 0.68, "Si": 0.28, "Hf": 0.0, "Dy": 0.03, "Ra": 0.01}, "threshold_shift_V": -2.737, "largest_force_left_eV_per_angstrom": 0.053, "dopants": {"Dy": {"effective_coordination_number": 4.83, "oxygen_bond_angstrom": 2.236, "share_of_its_oxygens_on_Si": 0.9, "share_of_its_oxygens_on_Hf": 0.24}, "Ra": {"effective_coordination_number": 7.73, "oxygen_bond_angstrom": 2.88, "share_of_its_oxygens_on_Si": 0.67, "share_of_its_oxygens_on_Hf": 0.6}}, "Si_O_Si_bridges": 37, "oxygens_on_one_Si": 22, "O_O_bonds": 0}, "structure_from_the_learned_potentials": {"cell_angstrom": [10.5, 10.5, 30.0], "elements": "O O Si O Si Si Si O O O O Si O O O O O O O Si O Si O Si O Si Si O O Si O Si O O O O O Si O O Si O Si Si O O Si O O O O Si Si O O O Si O Si O O O O O O O O Si O Si Si O Hf O O Hf O Hf O O Hf O Hf O O O O O Hf Hf O O Hf O O O O Hf O O Hf O O O O O O O Hf Hf O O O O Hf O Hf O Hf Hf O O Hf Hf Hf O O Hf O O Hf O Hf O O O O Hf O Hf O O O O Dy O O Dy Ra O Dy Dy O O Ra Ra O O O Ra O O", "tags": "011100011011011010010101011011011011110001000101111110110001100010011101221111111222212112211211212112111122122121222221122211212222211122112121111111111111111111", "positions_angstrom": [[1.367, 3.552, 9.042], [8.085, 6.517, 15.267], [6.769, 5.027, 9.665], [1.875, 6.263, 12.62], [2.68, 0.043, 7.247], [1.785, 3.06, 7.546], [7.221, 2.867, 5.931], [1.296, 10.087, 11.681], [9.097, 9.777, 11.085], [1.906, 1.447, 7.479], [5.054, 7.291, 12.798], [4.849, 2.419, 16.41], [5.672, 4.278, 8.634], [1.276, 8.083, 17.398], [5.948, 6.24, 10.436], [3.459, 10.0, 8.593], [3.352, 1.248, 10.766], [0.466, 3.497, 6.62], [2.461, 7.602, 8.572], [0.986, 1.72, 17.81], [6.526, 1.433, 5.529], [1.602, 7.086, 16.146], [8.234, 2.994, 7.283], [7.532, 9.883, 10.575], [9.153, 5.465, 6.553], [5.53, 7.531, 11.289], [8.964, 2.673, 16.58], [6.089, 9.77, 6.763], [6.861, 0.703, 11.14], [3.886, 1.242, 13.718], [8.081, 5.749, 8.871], [0.118, 9.239, 10.887], [2.626, 4.06, 11.465], [5.876, 3.805, 6.144], [8.465, 4.15, 16.166], [9.672, 6.285, 13.166], [6.759, 8.595, 11.245], [1.234, 3.689, 10.646], [10.291, 7.312, 7.866], [7.688, 7.738, 7.341], [4.943, 3.433, 7.454], [0.819, 2.187, 11.148], [8.811, 6.591, 7.674], [9.366, 3.856, 6.4], [3.839, 0.305, 6.099], [4.048, 8.234, 10.725], [5.399, 0.698, 6.496], [0.263, 7.691, 11.321], [3.82, 7.565, 18.476], [2.366, 1.431, 13.167], [0.22, 6.448, 15.585], [9.472, 7.007, 14.647], [0.317, 6.237, 12.034], [5.242, 8.067, 8.553], [6.914, 3.884, 10.781], [0.09, 2.768, 16.839], [3.756, 8.474, 9.125], [8.5, 3.417, 5.011], [6.584, 8.789, 7.931], [5.068, 2.051, 12.978], [0.22, 4.94, 11.042], [1.533, 9.385, 6.95], [3.312, 3.668, 7.244], [7.314, 9.8, 8.98], [4.142, 10.13, 13.743], [0.505, 9.265, 9.343], [5.182, 1.82, 7.686], [1.996, 1.139, 11.602], [8.674, 1.246, 15.834], [2.429, 4.682, 13.009], [1.046, 8.33, 8.129], [9.559, 8.628, 14.652], [8.447, 9.586, 23.455], [4.949, 0.521, 24.982], [6.249, 2.361, 20.088], [1.652, 8.69, 19.478], [1.458, 6.94, 20.352], [4.28, 5.758, 17.721], [8.387, 9.81, 21.221], [2.534, 5.828, 16.592], [10.195, 0.371, 20.792], [10.194, 5.454, 23.173], [1.442, 4.334, 23.459], [3.197, 0.198, 23.17], [3.195, 5.445, 23.164], [3.249, 9.886, 19.276], [10.197, 0.203, 23.162], [8.494, 10.185, 18.022], [7.902, 5.813, 17.3], [6.697, 6.921, 24.555], [1.445, 0.52, 24.983], [6.505, 7.585, 19.428], [6.925, 0.737, 17.359], [1.442, 2.962, 24.933], [5.075, 10.111, 21.394], [2.36, 7.944, 14.991], [4.942, 2.963, 24.937], [8.007, 3.388, 19.779], [3.194, 2.919, 22.977], [5.005, 4.73, 21.401], [6.796, 0.757, 21.059], [8.444, 5.773, 24.989], [4.71, 7.186, 21.062], [6.298, 2.258, 15.761], [4.349, 3.928, 16.616], [1.446, 4.633, 21.35], [10.195, 8.176, 22.976], [6.696, 8.174, 22.972], [6.6, 6.098, 20.908], [10.196, 6.924, 24.561], [4.946, 5.772, 24.978], [6.848, 5.04, 19.155], [10.197, 2.927, 22.975], [8.65, 1.777, 20.87], [3.197, 6.918, 24.552], [3.196, 8.171, 22.968], [10.198, 1.67, 24.557], [6.698, 0.202, 23.165], [6.697, 1.668, 24.56], [3.185, 5.775, 20.988], [10.276, 9.314, 19.41], [8.447, 0.52, 24.983], [1.446, 9.585, 23.454], [3.196, 1.668, 24.561], [10.154, 5.673, 20.738], [3.526, 4.849, 19.287], [8.446, 8.215, 24.928], [4.894, 8.794, 19.855], [4.945, 8.213, 24.926], [8.448, 2.962, 24.93], [4.946, 4.33, 23.458], [6.697, 5.449, 23.167], [8.446, 4.337, 23.46], [8.664, 7.05, 20.679], [4.936, 1.434, 17.689], [8.353, 4.635, 21.387], [1.448, 8.214, 24.927], [4.947, 9.584, 23.454], [6.444, 10.16, 19.297], [8.209, 8.654, 19.385], [1.448, 5.772, 24.984], [1.381, 9.871, 21.266], [6.691, 2.923, 22.979], [9.549, 4.764, 19.103], [5.374, 2.212, 10.851], [8.189, 2.418, 18.008], [6.281, 9.867, 16.175], [2.173, 3.737, 15.789], [3.501, 2.14, 20.172], [3.706, 4.72, 13.94], [9.94, 9.387, 16.737], [3.113, 8.291, 13.017], [2.379, 2.488, 17.682], [1.235, 4.021, 13.842], [3.664, 9.743, 16.594], [6.313, 4.718, 14.116], [0.519, 1.562, 19.365], [8.815, 7.518, 17.778], [6.017, 6.089, 16.804], [7.258, 10.315, 13.936], [1.044, 0.289, 17.068], [3.714, 1.843, 15.275]]}, "structure_after_r2SCAN": {"cell_angstrom": [10.5, 10.5, 30.0], "elements": "O O Si O Si Si Si O O O O Si O O O O O O O Si O Si O Si O Si Si O O Si O Si O O O O O Si O O Si O Si Si O O Si O O O O Si Si O O O Si O Si O O O O O O O O Si O Si Si O Hf O O Hf O Hf O O Hf O Hf O O O O O Hf Hf O O Hf O O O O Hf O O Hf O O O O O O O Hf Hf O O O O Hf O Hf O Hf Hf O O Hf Hf Hf O O Hf O O Hf O Hf O O O O Hf O Hf O O O O Dy O O Dy Ra O Dy Dy O O Ra Ra O O O Ra O O", "tags": "011100011011011010010101011011011011110001000101111110110001100010011101221111111222212112211211212112111122122121222221122211212222211122112121111111111111111111", "positions_angstrom": [[1.367, 3.552, 9.042], [8.297, 6.453, 15.345], [6.769, 5.03, 9.672], [1.979, 6.241, 12.633], [2.68, 0.043, 7.247], [1.785, 3.06, 7.546], [7.221, 2.867, 5.931], [1.31, 10.132, 11.66], [9.118, 9.733, 11.078], [1.906, 1.447, 7.479], [5.111, 7.229, 12.78], [5.069, 2.326, 16.399], [5.672, 4.278, 8.634], [1.526, 7.992, 17.458], [5.943, 6.258, 10.375], [3.459, 10.0, 8.593], [3.389, 1.274, 10.739], [0.466, 3.497, 6.62], [2.461, 7.602, 8.572], [1.256, 1.638, 17.837], [6.526, 1.433, 5.529], [1.822, 6.987, 16.211], [8.234, 2.994, 7.283], [7.553, 9.868, 10.582], [9.153, 5.465, 6.553], [5.548, 7.521, 11.279], [9.215, 2.591, 16.618], [6.089, 9.77, 6.763], [6.93, 0.715, 11.128], [4.007, 1.17, 13.741], [8.081, 5.749, 8.871], [0.158, 9.24, 10.903], [2.705, 4.078, 11.44], [5.876, 3.805, 6.144], [8.726, 4.061, 16.177], [9.794, 6.274, 13.199], [6.771, 8.589, 11.238], [1.3, 3.709, 10.663], [10.291, 7.312, 7.866], [7.688, 7.738, 7.341], [4.943, 3.433, 7.454], [0.887, 2.219, 11.188], [8.811, 6.591, 7.674], [9.366, 3.856, 6.4], [3.839, 0.305, 6.099], [4.07, 8.234, 10.716], [5.399, 0.698, 6.496], [0.361, 7.701, 11.343], [4.183, 7.478, 18.4], [2.487, 1.388, 13.176], [0.42, 6.432, 15.61], [9.65, 6.981, 14.697], [0.425, 6.244, 12.065], [5.242, 8.067, 8.553], [6.94, 3.896, 10.776], [0.338, 2.685, 16.884], [3.756, 8.474, 9.125], [8.5, 3.417, 5.011], [6.584, 8.789, 7.931], [5.168, 1.995, 12.986], [0.298, 4.969, 11.04], [1.533, 9.385, 6.95], [3.312, 3.668, 7.244], [7.314, 9.8, 8.98], [4.262, 10.069, 13.74], [0.505, 9.265, 9.343], [5.182, 1.82, 7.686], [2.06, 1.152, 11.62], [8.916, 1.168, 15.882], [2.537, 4.655, 13.021], [1.046, 8.33, 8.129], [9.731, 8.595, 14.663], [8.765, 9.437, 23.504], [5.267, 0.373, 25.031], [6.548, 2.226, 20.15], [1.921, 8.569, 19.537], [1.779, 6.803, 20.382], [4.51, 5.637, 17.728], [8.695, 9.685, 21.266], [2.707, 5.698, 16.651], [10.494, 0.26, 20.83], [10.513, 5.305, 23.222], [1.761, 4.186, 23.508], [3.515, 0.049, 23.219], [3.514, 5.296, 23.213], [3.517, 9.751, 19.338], [10.515, 0.054, 23.211], [8.772, 10.114, 18.084], [8.193, 5.708, 17.357], [7.015, 6.772, 24.604], [1.763, 0.371, 25.032], [6.824, 7.479, 19.524], [7.171, 0.64, 17.41], [1.761, 2.813, 24.982], [5.39, 9.962, 21.439], [2.614, 7.821, 15.063], [5.26, 2.815, 24.986], [8.286, 3.262, 19.839], [3.513, 2.771, 23.026], [5.324, 4.614, 21.454], [7.094, 0.617, 21.101], [8.762, 5.625, 25.038], [4.972, 7.071, 21.063], [6.501, 2.154, 15.705], [4.57, 3.847, 16.534], [1.769, 4.485, 21.397], [10.514, 8.028, 23.025], [7.014, 8.026, 23.021], [6.899, 5.98, 20.962], [10.515, 6.775, 24.61], [5.264, 5.623, 25.027], [7.174, 4.936, 19.234], [10.515, 2.778, 23.024], [8.95, 1.648, 20.905], [3.515, 6.77, 24.6], [3.514, 8.022, 23.017], [10.516, 1.521, 24.606], [7.016, 0.054, 23.214], [7.015, 1.519, 24.609], [3.5, 5.627, 21.044], [10.566, 9.228, 19.437], [8.766, 0.372, 25.032], [1.764, 9.436, 23.503], [3.515, 1.52, 24.61], [10.47, 5.532, 20.775], [3.851, 4.749, 19.319], [8.764, 8.067, 24.977], [5.183, 8.68, 19.866], [5.264, 8.065, 24.975], [8.766, 2.813, 24.979], [5.264, 4.182, 23.507], [7.015, 5.301, 23.216], [8.765, 4.188, 23.509], [9.015, 6.93, 20.699], [5.192, 1.393, 17.711], [8.675, 4.504, 21.439], [1.767, 8.065, 24.976], [5.266, 9.436, 23.503], [6.721, 10.046, 19.322], [8.514, 8.542, 19.426], [1.766, 5.624, 25.033], [1.664, 9.743, 21.318], [7.009, 2.774, 23.028], [9.863, 4.634, 19.143], [5.427, 2.206, 10.912], [8.419, 2.355, 18.036], [6.563, 9.787, 16.222], [2.376, 3.646, 15.791], [3.739, 2.007, 20.223], [3.832, 4.659, 13.915], [10.182, 9.309, 16.769], [3.23, 8.235, 13.094], [2.64, 2.416, 17.689], [1.356, 3.973, 13.843], [3.872, 9.684, 16.631], [6.495, 4.688, 14.272], [0.83, 1.451, 19.404], [9.095, 7.432, 17.809], [6.297, 5.89, 16.883], [7.49, 10.428, 13.965], [1.278, 0.22, 17.077], [3.887, 1.744, 15.296]]}, "notes_on_the_results": {"known_limit": "Where our DFT code holds a lanthanide's 4f shell in the core, it uses pslibrary's PAW files with an added f projector. That projector was set by agreement with VASP, so a repeat in VASP isn't wholly independent. "}, "run_times": ["melt and quench of 2 cells with the learned potential PET-MAD, 64 runs (162 atoms): 3,016 to 5,166 s each on 4 vCPUs (AMD EPYC, Intel Xeon).", "r²SCAN relaxation in our DFT code, 126 runs (162 atoms): 286 to 3,027 s each on 16 vCPUs (AMD EPYC, Intel Xeon).", "HSE06 single point in our DFT code, 4 runs (162 atoms): 567 to 840 s each on 16 vCPUs (AMD EPYC)."]}